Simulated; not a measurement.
{"material": "amorphous Zr₀.₇Mg₀.₃O₁.₇ on GaN", "family": "amorphous insulators on GaN and silicon carbide", "design": {"channel": "GaN", "host": "Zr", "guest": "Mg", "share": 0.3, "nitrogen": 0}, "what": "band alignment of amorphous Zr₀.₇Mg₀.₃O₁.₇ on GaN(0001)", "method": "The line-up is the mean of 10 stacks in r²SCAN, and the insulator's edges are the median of 6 vibrating cells in dielectric-dependent PBE0. All were quenched with the learned potential PET-MAD. The channel's edges are HSE06's, with spin–orbit coupling. The code is our DFT code, but for the channel's lattice and spin–orbit shift and the permittivity, which are VASP's. The interfaces are abrupt, with no interlayer. A stack has a gap if r²SCAN gives it over 0.3 eV at its one k-point. The others are averaged in, and the barriers are unsound if they are the majority. The optical permittivity is from r²SCAN in VASP.", "check_against_measurements": {"summary": "Barriers for holes were compared with 18 photoemission values from three groups, mostly of simple oxides on GaN. A change of insulator within one group's values was 0.63 eV off, against 1.03 eV for predicting no change, but among the metal oxides alone it was hardly better than predicting no change. Barriers for electrons failed the same check (1.6 eV off, no better than no change), and oxynitrides, the interface's own dipole and the other properties are unchecked.", "properties": {"barrier for holes": {"bar": "missed, with an error in a change of 0.63 eV, where 0.5 was allowed and predicting no change gives 1.03", "least_change_taken_as_resolved": "0.65 eV"}}, "failed": {"barrier for electrons": "an error in a change of 1.63 eV, against a bar of 0.50 and 1.60 for predicting no change"}}, "caveats": ["The hybrid's gaps of these glasses can miss those of real films by about 2 eV either way. Silica's is 9.9 eV against a measured 8.9 (Afanas'ev and Stesmans, 2000), and MgO's barriers on GaN are 2.3 eV for holes and 0.1 for electrons, against a measured 1.2 and 2.8 (Supardan and colleagues, 2019)."], "caution": "Some of these results are doubtful; see the notes after them.", "against_photoemission": "This very pair wasn't compared. In the check's ZrO₂ on GaN, the insulator's conduction edge over the channel's valence edge is 0.32 eV below one group's measured value, and the barrier for holes is 0.75 eV above one group's measured value. This design may miss by another amount.", "percent_of_stacks_with_a_gap": 100.0, "channel_gap_ev": 3.154, "values": {"electron_barrier_ev": 1.399, "hole_barrier_ev": 1.165, "insulator_gap_ev": 5.718, "density_g_cm3": 4.769, "optical_permittivity": 4.091}, "standard_errors_of_sampling": {"electron_barrier_ev": 0.159, "hole_barrier_ev": 0.151, "insulator_gap_ev": 0.06, "density_g_cm3": 0.06, "optical_permittivity": 0.055}, "definitions": "The barrier for holes is the channel's valence edge less the insulator's, and that for electrons is the insulator's conduction edge less the channel's. By our own rule, the glass's valence edge passes over one filled level for every 20 anions, which in oxides usually puts it 0.2 to 0.7 eV under the highest, and with nitrogen can put it further. Its conduction edge passes over up to as many empty levels that are spread over fewer than ten atoms.", "notes_on_the_results": {"known_limit": "Against 12 measured cases on GaN and SiC, ten of this method's conduction edges were within about 0.8 eV, as often high as low. MgO's was about 3 eV too low, and that of an oxide of Al and Ti 1.5 eV too high. So a change in the barrier for electrons between insulators was no better than predicting none. "}, "run_times": ["r²SCAN and HSE06 on the channel's crystal in our DFT code (4 atoms): 11 s on 16 vCPUs (Intel Xeon).", "melt, quench and vibrations of the glass with PET-MAD, 6 runs (108 atoms): 1,157 to 1,258 s each on 4 vCPUs (Intel Xeon).", "r²SCAN relaxation of the glass in our DFT code, 6 runs (108 atoms): 94 to 515 s each on 16 vCPUs (AMD EPYC, Intel Xeon).", "levels of the glass in our DFT code, once with HSE06 and twice with dielectric-dependent PBE0, 6 runs (108 atoms): 250 to 481 s each on 16 vCPUs (AMD EPYC).", "melt and quench of the insulator on the channel with PET-MAD, 10 runs (285 atoms): 736 to 1,942 s each on 16 vCPUs (AMD EPYC, Intel Xeon).", "r²SCAN relaxation of the stack in our DFT code, 10 runs (375 atoms): 275 to 1,106 s each on 16 vCPUs (AMD EPYC, Intel Xeon)."]}